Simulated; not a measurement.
{"formula": "PtSn", "space_group": "P6_3/mmc", "property": "surface energy and work function", "of": {"face": "(0 0 0 1)", "terminations": ["Pt, with Sn at 1.37 Å beneath it as cut", "Sn, with Pt at 1.37 Å beneath it as cut"]}, "method": {"name": "r²SCAN on a slab", "program": "dft", "known_error": "In our r²SCAN tests, work functions were 0.2 eV too low on average and up to 0.7 (37 faces of 16 crystals), and five elements' mean surface energies within 21% of measurement; compounds' are untested."}, "notes": ["The surface stress is rough: in our test on one face of a metal, it went from 0.8 to 1.9 N/m with the mesh and the thickness.", "The cut breaks 20.2 Pt–Sn (2.75 Å) and 6.7 Pt–Pt (2.74 Å) bonds per nm², for the two new faces together.", "The slab's two sides differ, so its energy and stress are their means, and any pair of numbers is in the order of the terminations.", "The slab is bare and stoichiometric. A learned potential (PET-OMat) chose its cut and starting positions, from which r²SCAN relaxed it, with its middle held. A reconstruction may have been missed, and no other thickness was tried.", "The values leave out spin–orbit coupling."], "values": {"mean_surface_energy_J_per_m2": 1.74, "work_function_eV": [4.76, 3.73], "mean_tensile_surface_stress_averaged_over_directions_N_per_m": 0.3, "outer_atoms_move_out_from_slab_middle_A": [{"Pt": -0.06}, {"Sn": -0.21}]}, "structure": {"cell": {"a": 4.138, "c": 5.475}, "sites": [["Pt", "2a", 0, 0, 0], ["Sn", "2c", "1/3", "2/3", 0.25]], "relaxed_in": "r²SCAN", "starting_structure": "a measured one from the Crystallography Open Database", "slab": {"atoms": 12, "thickness_A": 16.4, "surface_cell": {"a": 4.14, "b": 4.14, "gamma": 120.0}}}, "ground_state": {"method": "r²SCAN", "program": "dft", "energy_above_hull_meV_per_atom": 0, "magnetic_order": "none"}, "notes_on_the_results": {"notes": ["Another cut of this face gives 1.73 J/m².", "Another cut of this face gives 1.65 J/m²."]}, "run_times": {"this_property": ["The learned potential PET-OMat, first guess at the structure, which DFT may not use (4 atoms): 8 s on 4 vCPUs (AMD EPYC).", "The learned potential PET-OMat, screening and relaxations of candidate slabs, 3 runs (at most 112 atoms): from 23 s (1 face) to 2.1 min (13 faces) on 16 vCPUs (AMD EPYC), summing to 3.1 min.", "r²SCAN relaxation in a fixed cell, 6 runs (cell with vacuum): from 40 s (16 atoms, 63 k-points, 5 steps) to 5.9 min (40 atoms, 30 k-points, 5 steps) on 16 vCPUs, summing to 18 min.", "r²SCAN single point, 7 runs: from 16 s (8 atoms, 1,344 k-points) to 2.1 min (40 atoms, 56 k-points, cell with vacuum) on 16 vCPUs, summing to 7.3 min.", "r²SCAN single point, 4 runs: from 8 s (4 atoms, 2,352 k-points) to 63 s (4 atoms, 2,464 k-points) on 4 vCPUs (AMD EPYC), summing to 2.4 min.", "Together these used 7.9 vCPU-hours.", "These runs were for 6 cuts of its faces together."]}}